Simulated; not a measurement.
{"formula": "RbI", "space_group": "Fm-3m", "property": "spin–orbit splittings at the band edges", "method": {"name": "r²SCAN with spin–orbit coupling", "program": "dft", "known_error": "In our tests on 11 semiconductors with no atom heavier than tellurium, r²SCAN's split-off energies were typically 5% under the measured ones (in Carrier and Wei, arXiv:cond-mat/0403409), while its gaps are usually too narrow, and its spin splittings have had only one test against measurement (Sakano et al., arXiv:1205.3005)."}, "notes": ["The bands, and so the gap, were made self-consistent with spin–orbit coupling, with no atom moved.", "The crystal has an inversion, which with time reversal keeps every level twofold, so no band's spins are split.", "The remaining notes are on the crystal's structure and ground state.", "The gap of a halide in r²SCAN+rVV10 is typically 25 to 35% too narrow, by our tests.", "With spin–orbit coupling a gap in r²SCAN+rVV10 is usually too narrow, so it needn't be nearer the real one than the gap without."], "structure": {"cell": {"a": 7.302}, "sites": [["Rb", "4a", 0, 0, 0], ["I", "4b", 0.5, 0.5, 0.5]], "relaxed_in": "r²SCAN+rVV10", "starting_structure": "a measured one from the Crystallography Open Database"}, "values": {"r²SCAN_gap_without_the_coupling_eV": 4.54, "r²SCAN_gap_with_the_coupling_eV": 4.23, "valence_top_at": "Γ", "conduction_bottom_at": "Γ", "valence_split_off_energy_eV": 1.0, "valence_spin_splitting_meV": 0, "valence_spin_splitting_coefficient_α_eV_Å": 0, "conduction_spin_splitting_meV": 0, "conduction_spin_splitting_coefficient_α_eV_Å": 0}, "measured": ["The measured band gap is 6.2 eV, at 300 K, taken here to be of the form with space group Fm-3m (quoted by Mishra and Makov, Materials, 2022).", "A measured gap includes the effects of vibrations and of spin–orbit coupling, which usually narrow it, and an optical one is lower again by the exciton's binding. Where the gap is indirect, a value that isn't said to be direct or indirect may be the lowest direct gap.", "Measured: band gap 6.1 eV (rocksalt)."], "ground_state": {"method": "r²SCAN+rVV10", "program": "dft", "energy_above_hull_meV_per_atom": 0, "magnetic_order": "none"}, "notes_on_the_results": {"notes": ["Without the coupling, the valence edge at Γ is a threefold level. With it, the edge there is fourfold, counting spins, and a twofold level lies 998 meV lower, which is the split-off energy.", "Without the coupling, the conduction edge isn't a threefold level that lies clear of the other bands, so it gets no split-off energy.", "The remaining notes are on the crystal's structure and ground state.", "The paper that quotes that gap has it only as the heading of a column, which also lists two silver halides' gaps at about the values that optical absorption gives at 4.2 K (Joesten, thesis, 1966)."]}, "run_times": {"this_property": ["r²SCAN single point, 2 runs (2 atoms): 3 s (5×5×5 k-mesh) and 4 s (7×7×7 k-mesh) on 4 vCPUs (Intel Xeon 6975P-C).", "r²SCAN single point with band energies, 2 runs (2 atoms, 5×5×5 k-mesh): 4 s (bands at 29 k-points) and 4 s (bands at 2 k-points) on 4 vCPUs (Intel Xeon).", "r²SCAN+SOC single point with band energies (2 atoms, 5×5×5 k-mesh, with a search for the band edges over many further k-points): 5 s on 4 vCPUs (AMD EPYC).", "Together these used 80 vCPU-seconds."]}}